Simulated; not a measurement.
{"formula": "Ba4Te3Se", "space_group": "Cmmm", "property": "refractive index and optical absorption", "method": {"name": "r²SCAN+rVV10 by independent particles, moved to HSE06's gap, without excitons, local fields, phonons or spin–orbit coupling", "program": "dft", "known_error": "In our tests on 54 crystals with direct gaps over 1.2 eV, it missed the refractive index measured below the gap by 3% on average, while Abbe numbers were about a quarter too high, and absorption near the edge was often only half the measured."}, "notes": ["If p, d or f levels of Te form a band edge, spin–orbit coupling mixes them, which can brighten a weak or forbidden transition, though not one that parity forbids.", "The onsets share the error of HSE06's gap. In our tests on 150 semiconductors to which it gave 1 to 4 eV, HSE06 missed the measured gap by 0.3 eV on average, and was up to about 1 eV too narrow in ionic ones.", "The remaining notes are on the crystal's structure and ground state.", "The gap in r²SCAN+rVV10 is typically 20 to 30% too narrow, by our tests.", "With spin–orbit coupling a gap in r²SCAN+rVV10 is usually too narrow, so it needn't be nearer the real one than the gap without."], "caution": "Some of these results are doubtful; see the notes after them.", "values": {"refractive_index_at_long_wavelengths": 2.3, "electronic_permittivity": 5.31, "refractive_index_at_589_nm": 2.5, "birefringence_at_long_wavelengths": 0.002, "birefringence_at_589_nm": 0.003, "abbe_number": null, "onset_of_direct_absorption_at_1_per_μm_eV": 2.69, "onset_above_band_gap_eV": 0.36, "onset_of_direct_absorption_at_10_per_μm_eV": 2.9, "direct_absorption_at_589_nm_per_μm": 0, "efficiency_of_an_ideal_solar_cell_0.5_μm_thick_by_direct_absorption_percent": 7.9}, "structure": {"cell": {"a": 9.788, "b": 13.833, "c": 4.888}, "sites": [["Ba", "4g", 0.2403, 0, 0], ["Ba", "4j", 0, 0.2448, 0.5], ["Te", "2c", 0.5, 0, 0.5], ["Te", "4e", 0.25, 0.25, 0], ["Se", "2d", 0, 0, 0.5]], "relaxed_in": "r²SCAN+rVV10", "starting_structure": "a calculated one from the Alexandria database"}, "ground_state": {"method": "r²SCAN+rVV10", "program": "dft", "energy_above_hull_meV_per_atom": 15, "magnetic_order": "none"}, "notes_on_the_results": {"notes": ["Every transition is moved up by 0.41 eV, which makes the least direct gap 2.33 eV, as in HSE06. That is also its band gap.", "The transition across r²SCAN+rVV10's least direct gap, at Γ, is forbidden or nearly so: its Kane energy 2|p|²/m is under 0.01 eV. The first transition at that point whose mean Kane energy is 1 eV or more lies 0.37 eV higher.", "Direct absorption that is under 1 per μm, but can still matter in a thick piece, begins at the least direct gap of 2.33 eV.", "The polarisations' onsets lie close together: their spread, from where one reaches 1 per μm to where all do, is 0.03 eV.", "Up to 9 eV, the mean ε₂, smoothed, has a peak of 8.3 at 6.0 eV.", "The mean index rises by 0.2415 from 656 to 486 nm, for an Abbe number of 6.2, which doesn't count, since the crystal absorbs at or near those wavelengths.", "Sunlight (AM1.5G) offers 8.5 mA/cm² above the band gap of 2.33 eV, of which a film 500 nm thick on a mirror, with no reflection at its front, absorbs 4.3. With only the radiative loss of a perfect absorber with that gap, a film's efficiency would be 7.9%.", "Spin–orbit coupling, which is left out, narrows the least direct gap by 0.27 eV, and may move the onsets by as much. The absorption at 589 nm could then be much stronger."]}, "run_times": {"this_property": ["HSE06 single point with band energies (8 atoms, 45 k-points, bands at 4 k-points): 27 s on 16 vCPUs (AMD EPYC).", "r²SCAN+rVV10 single point with independent-particle optics, 2 runs (8 atoms, 54 k-points): 27 s (1 k-point for the optics, 39 empty bands) and 9.5 min (76 empty bands) on 4 vCPUs (AMD EPYC).", "Together these used 47 vCPU-minutes."]}}